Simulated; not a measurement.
{"material": "amorphous Al₆₂Hf₂₄Sc₁₄ oxide", "nominal_atomic_percent": {"Al": 23.66, "Hf": 9.16, "O": 61.83, "Sc": 5.34}, "how_its_cells_were_made": "The learned potential PET-MAD-S 1.6 cooled 6 melts of about 99 atoms (starting temperature 3700 to 4200 K) at 82 to 93 K/ps, with its pressure corrected to DFT's, to 45% of their starting temperature, and then to 300 K in a few ps. VASP, in r²SCAN+rVV10 without spin, then relaxed each glass's atoms and volume at 0 K. Springs kept the hot anions from pairing. So fast a quench leaves more disorder than a real glass has, and the composition may really crystallise or unmix.", "cell": "Number 5 of 6. One cell's values scatter about the glass's.", "atoms_in_the_cell": {"Al": 23, "Hf": 9, "O": 60, "Sc": 5}, "structure": {"method": "A learned potential's quench, last relaxed in r²SCAN+rVV10 by our DFT code.", "cubic_cell_side_angstrom": 10.496, "positions_angstrom": {"Al": [[0.94, 4.07, 8.6], [6.93, 8.82, 9.77], [6.84, 5.85, 9.62], [8.52, 3.9, 8.07], [2.22, 9.86, 5.34], [2.01, 8.87, 8.05], [6.83, 8.45, 4.26], [5.37, 3.18, 8.92], [4.91, 6.09, 4.88], [4.29, 6.24, 8.02], [9.31, 8.14, 0.56], [3.35, 2.09, 4.2], [4.33, 0.11, 9.49], [10.04, 0.67, 0.11], [9.75, 6.68, 8.67], [6.7, 7.55, 7.11], [3.91, 8.05, 10.46], [7.25, 1.22, 9.1], [0.39, 5.49, 0.96], [3.19, 3.54, 6.77], [8.2, 5.84, 1.98], [4.19, 2.13, 1.13], [3.3, 4.92, 0.15]], "Hf": [[8.78, 5.93, 5.46], [5.24, 0.0, 6.11], [10.47, 7.94, 3.65], [2.33, 4.67, 3.28], [0.51, 0.87, 3.18], [8.42, 0.76, 4.91], [7.32, 0.46, 1.79], [9.23, 3.34, 3.18], [6.29, 3.09, 5.64]], "O": [[6.96, 6.08, 0.82], [6.27, 7.4, 8.81], [1.72, 10.25, 6.96], [5.22, 9.2, 10.16], [2.77, 3.52, 5.07], [3.4, 8.38, 1.57], [2.05, 0.94, 4.53], [3.89, 9.51, 4.87], [3.31, 2.67, 2.58], [4.2, 3.42, 10.34], [0.29, 5.48, 7.72], [10.41, 6.77, 10.38], [3.11, 7.64, 7.42], [7.55, 2.51, 4.18], [1.92, 2.83, 7.74], [10.36, 9.5, 0.69], [5.76, 1.53, 1.67], [0.73, 3.41, 3.03], [7.05, 10.1, 3.68], [4.83, 1.64, 4.95], [3.03, 5.17, 7.35], [6.93, 1.15, 6.31], [9.8, 9.89, 3.99], [5.57, 4.98, 8.79], [1.49, 9.44, 2.88], [8.33, 1.17, 0.03], [7.4, 10.05, 8.55], [8.43, 5.39, 8.99], [6.51, 8.89, 5.99], [10.01, 2.04, 4.74], [8.38, 7.64, 4.46], [8.63, 8.06, 9.41], [3.75, 6.44, 9.8], [5.54, 1.42, 9.45], [3.45, 5.24, 1.82], [9.99, 3.02, 8.37], [9.42, 0.26, 6.56], [0.84, 1.19, 1.21], [8.22, 5.11, 3.64], [8.02, 4.23, 6.38], [7.6, 9.16, 0.9], [4.27, 10.38, 7.74], [0.12, 6.2, 4.99], [5.45, 4.49, 4.61], [1.07, 6.21, 2.5], [4.79, 3.01, 7.22], [9.01, 1.4, 2.48], [3.39, 0.76, 0.36], [9.4, 4.58, 1.45], [10.48, 0.34, 8.93], [3.15, 6.2, 4.56], [1.55, 8.24, 5.04], [5.43, 6.47, 6.54], [2.67, 9.11, 9.65], [9.18, 7.32, 2.11], [1.52, 4.58, 10.27], [0.41, 8.03, 7.89], [7.21, 2.89, 8.58], [8.43, 7.17, 7.04], [5.45, 7.43, 3.84]], "Sc": [[1.69, 6.55, 6.43], [0.45, 1.41, 7.3], [9.34, 9.42, 7.97], [3.34, 8.04, 3.49], [1.96, 9.87, 0.93]]}}, "density": {"method": "The volume that VASP's r²SCAN+rVV10 gave after the learned potential's quench.", "known_error": "It was 4% from the measured density (root mean square) in 45 oxide glasses and dense films.", "g_per_cm3": 4.9}, "thermal_conductivity": {"method": "Calculated by the harmonic theory of Allen and Feldman, in r²SCAN+rVV10 without spin, by our plane-wave PAW DFT code. That relaxed the cell's atoms again at its volume, to 0.003 eV/Å, and found its force constants by perturbation theory, at 500 eV and Γ. They were interpolated to 4×4×4 wavevectors, with the long-ranged forces of the Born charges. A mode's diffusivity sums its couplings to the others by the heat flux, and we gave that sum's delta function a Gaussian's standard deviation of 1.4 meV, which is four spacings of the lower half of the modes. The modes have Bose–Einstein statistics, and the structure is frozen at every temperature. Anharmonicity, the long free paths of sound waves, any electrons' heat and a film's interfaces are left out.", "known_error": "It usually reads low, and it failed its check on films. For about 55 bulk oxide glasses at room temperature, it gave a median 0.8 of the measured value, and 0.65 to 1.1 for eight in ten. About a quarter of those were measured as diffusivities, which we multiplied by our own heat capacities. For 19 oxide and nitride films the median was 0.8 too, but that range was 0.5 to 1.6, and it predicted the changes between one laboratory's films no better than assuming none. In–Zn and In–Ga–Zn oxides read 0.45 to 0.75, and no oxide of Hf or Zr could be checked. Other temperatures are nearly unchecked, and the cold values can be much lower still, as Si₃N₄'s was at 100 K.", "at_300_k_w_per_m_k": 1.07, "along_x_y_and_z_at_300_k_w_per_m_k": [1.03, 1.14, 1.03], "by_temperature_w_per_m_k": {"100 K": 0.447, "150 K": 0.673, "200 K": 0.846, "250 K": 0.975, "300 K": 1.07, "400 K": 1.19, "500 K": 1.26, "600 K": 1.31}}, "dielectric_response": {"method": "Perturbation theory in r²SCAN+rVV10 by our DFT code, on a shifted 2×2×2 mesh, with the ions' part from the harmonic modes at Γ. One soft mode can dominate that part in a cell.", "known_error": "These weren't themselves checked against measurements. In 356 oxide cells both constants were a median 2% above those of a method in VASP, whose static constant erred by about 25% against measured oxides. That one was 1.6 to 1.8 times too high for five of nine films with much La or Zr, and only 0.4 to 0.6 of the four highest measured constants, those of Nb₂O₅, SrTa₂O₆, LaLuO₃ and a bismuth borate.", "electronic_dielectric_constant": 3.32, "static_dielectric_constant": 15.5, "mean_born_charges_e": {"Al": 2.83, "Hf": 4.5, "O": -2.06, "Sc": 3.55}}, "run_times": ["r²SCAN+rVV10 relaxation, perturbation theory with a field and Allen–Feldman sums in our DFT code (97 atoms): 475 s on 16 vCPUs (AMD EPYC)."]}